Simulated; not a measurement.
{"formula": "Li3Mn3Ti2O10", "space_group": "P-1", "property": "band gap", "method": {"name": "HSE06, without phonons or spin–orbit coupling", "program": "dft", "known_error": "In our tests on 44 magnetic insulators of 3d metals, HSE06 missed the measured gap, mostly an edge of absorption, by 0.7 eV on average, and was usually too wide."}, "notes": ["Whether the gap is direct is judged in the zone of the magnetic cell, which is twice as large as the crystal's primitive cell and folds its bands.", "Excitations within a partly filled d shell can absorb light far below this gap.", "The remaining notes are on the crystal's structure and ground state.", "r²SCAN+U can choose the wrong magnetic order, or give one to a crystal that really has none."], "values": {"band_gap_eV": 2.9, "gap_type": "indirect", "least_direct_gap_eV": 2.95, "sizes_of_the_largest_moments_within_atomic_spheres_μB": {"Mn": 3.35}}, "structure": {"cell": {"a": 4.992, "b": 5.184, "c": 7.685, "alpha": 75.86, "beta": 75.17, "gamma": 81.08}, "sites": [["Li", "1a", 0, 0, 0], ["Li", "2i", 0.4924, 0.7385, 0.097], ["Mn", "1h", 0.5, 0.5, 0.5], ["Mn", "2i", 0.0034, 0.1838, 0.6084], ["Ti", "2i", 0.0297, 0.3815, 0.1839], ["O", "2i", 0.1949, 0.8434, 0.5723], ["O", "2i", 0.2117, 0.6224, 0.9748], ["O", "2i", 0.228, 0.069, 0.1463], ["O", "2i", 0.2385, 0.4998, 0.347], ["O", "2i", 0.2537, 0.3115, 0.7143]], "relaxed_in": "r²SCAN+U (U = 1.7 eV on Mn and 1.4 eV on Ti)", "starting_structure": "a calculated one from the Materials Project"}, "ground_state": {"method": "r²SCAN+U", "program": "dft", "energy_above_hull_meV_per_atom": 55, "band_gap_eV": 1.46, "magnetic_order": "antiferromagnetic"}, "run_times": {"this_property": ["HSE06 single point with band energies (36 atoms, 24 k-points, bands at 4 k-points, spin-polarised): 72 s on 16 vCPUs (AMD EPYC)."]}}